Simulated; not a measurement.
{"formula": "PbNiPuO6", "space_group": "P-31c", "property": "relaxed structure and formation energy", "method": {"name": "r²SCAN+U (U = 2.4 eV on Ni and 1 eV on Pu)", "program": "dft", "known_error": "On 18 oxides and halides of Np and Pu in our tests, each left out of the fit of its elements' energies, it missed measured formation enthalpies by 0.04 eV per atom on average, but, partly against estimated enthalpies, it put some halides 0.05 to 0.27 too low."}, "notes": ["A learned potential took the relaxation's first steps, and DFT finished it. No distortion of lower symmetry was looked for, except any that an order of spins or orbitals brings, so the crystal may be unstable against one.", "The values with spin–orbit coupling rest on a further run, with no atom moved and the spins started along c. All the others leave it out. Without spin–orbit coupling, the formation energy of a compound of Pb or Bi is probably too low.", "The hull is built from a list of measured and predicted phases of these elements, in the same method. Most of those were relaxed by a learned potential and then loosely by DFT, which in a few left the potential's cell as it was.", "The energies of the metals with a U, and of O₂, F₂ and Cl₂, each have a shift that is fitted to measured formation enthalpies.", "The density takes Pu's mass number as 244.", "The formation energy is relative to fcc Pb, Ni's fitted energy, Pu's fitted energy and O₂'s fitted energy.", "Our list of phases has no other structure of this formula, so none was compared.", "The moments on plutonium are the spins alone, without the orbital moment, which opposes the spin and is usually as large or larger. The real moments on plutonium, and their order, may be quite different, or they may vanish.", "Plutonium has no stable isotope, so this crystal is radioactive.", "The formation energy isn't corrected for spin–orbit coupling.", "In our tests on oxides, the gap in r²SCAN with a U missed measured ones by 0.5 eV on average, and was about as often too wide as too narrow.", "With spin–orbit coupling a gap in r²SCAN+U is usually too narrow, so it needn't be nearer the real one than the gap without.", "r²SCAN+U can choose the wrong magnetic order, or give one to a crystal that really has none."], "caution": "Some of these results are doubtful; see the notes after them.", "structure": {"cell": {"a": 5.251, "c": 9.501}, "sites": [["Pb", "2b", 0, 0, 0], ["Ni", "2c", "1/3", "2/3", 0.25], ["Pu", "2d", "2/3", "1/3", 0.25], ["O", "12i", -0.0014, 0.3445, 0.6313]], "relaxed_in": "r²SCAN+U (U = 2.4 eV on Ni and 1 eV on Pu)", "before_relaxation": {"source": "a calculated one from the Alexandria database", "space_group": "P-31c", "cell": {"a": 5.34, "c": 10.039}, "sites": [["Pb", "2b", 0, 0, 0], ["Ni", "2c", "1/3", "2/3", 0.25], ["Pu", "2d", "2/3", "1/3", 0.25], ["O", "12i", 0.0083, 0.3616, 0.6388]]}}, "values": {"formation_energy_eV_per_atom": -1.7, "energy_above_hull_meV_per_atom": 143, "band_gap_eV": 1.11, "gap_is_direct": false, "least_direct_gap_eV": 1.14, "density_g_per_cm3": 8.87, "volume_Å3_per_atom": 12.6, "magnetic_order": "antiferromagnetic", "kind_of_order_is_decided_in_this_method": true, "net_moment_μB_per_formula_unit": 0.0, "band_gap_with_spin_orbit_eV": 0.87, "dimensions_of_bonding": 3, "is_polar": false, "nearest_neighbours_Å": {"Ni–O": 2.05, "Pu–O": 2.06, "Pb–O": 2.2}, "neighbours": {"Pb": "6 O at 2.20 Å [PbO₆ octahedron]", "Ni": "6 O at 2.05 Å [NiO₆ octahedron, angles 85 to 93°]", "Pu": "6 O at 2.06 Å [PuO₆ octahedron, angles 85 to 93°]", "O": "1 Ni at 2.05 Å, 1 Pu at 2.06 Å and 1 Pb at 2.20 Å"}, "shortest_distances_of_other_pairs_Å": {"Ni–Pu": 3.03, "Pb–Ni": 3.85, "Pb–Pu": 3.85}, "lowest_mixture_of_other_formulas": [{"formula": "PbNiO3", "space_group": "R3c", "share_of_atoms": 0.556, "formation_energy_eV_per_atom": -1.15, "structure_is_from": "the Materials Project"}, {"formula": "PuO2", "space_group": "Fm-3m", "share_of_atoms": 0.333, "formation_energy_eV_per_atom": -3.613, "structure_is_from": "the Materials Project"}, {"formula": "O2", "share_of_atoms": 0.111}], "energy_above_that_mixture_meV_per_atom": 143}, "notes_on_the_results": {"notes": ["Through its 6 O, Pb shares corners with 6 Ni and 6 Pu. Through its 6 O, Ni shares edges with 3 Pu, and corners with 6 Pb. Through its 6 O, Pu shares edges with 3 Ni, and corners with 6 Pb.", "Occupations of the d and f shells' natural orbitals, out of 1 for each spin, with U = 2.4 eV on Ni and 1 eV on Pu: Ni, majority 0.99 × 5 and minority 0.98 × 3, 0.17 × 2; Pu, majority 0.99, 0.97, 0.49 × 2, 0.34, 0.20 × 2 and minority 0.27, 0.25 × 2, 0.15 × 2, 0.09, 0.01. These 5f orbitals are found without spin–orbit coupling, which would mix them, so the real states are combinations of them.", "The electrons with a U may settle in several states, and this is the lowest that a search found in this cell.", "The band gap is indirect, from a point near k = (0.32, 0.32, 0.27) to M. The least direct gap lies at a point near k = (0.65, −0.31, 0.05). Here k is in the reciprocal axes of the conventional cell.", "Spin–orbit coupling changes the gap by at most a third, and on average narrows the direct gaps by under a third of the least one, so the bands are taken not to be inverted by it."]}, "run_times": {"relaxation_and_ground_state": ["The learned potential PET-OMat, first guess at the structure, which DFT may not use (18 atoms): 9 s on 4 vCPUs (AMD EPYC).", "r²SCAN+U single point, 19 runs (18 atoms): from 18 s (75 k-points, spin-polarised, light settings) to 90 s (108 k-points, spin-polarised, light settings) on 4 vCPUs, summing to 14 min.", "r²SCAN+U single point, 16 runs (spin-polarised): from 17 s (36 atoms, 48 k-points, light settings) to 82 s (18 atoms, 500 k-points) on 16 vCPUs, summing to 10 min.", "r²SCAN+U search for the lowest filling of the orbitals, 2 runs (18 atoms, 12 k-points, spin-polarised, light settings): 16 s to 1.9 min each on 4 vCPUs.", "r²SCAN+U relaxation, 5 runs (18 atoms): from 26 s (108 k-points, 2 steps) to 9.0 min (196 k-points, spin-polarised, 13 steps) on 16 vCPUs, summing to 14 min.", "r²SCAN+U single point with band energies, 3 runs (18 atoms, 196 k-points, spin-polarised): from 33 s (bands at 53 k-points) to 51 s (bands at 31 k-points) on 16 vCPUs, summing to 2.2 min.", "r²SCAN+U single point with band energies (18 atoms, 32 k-points, bands at 11 k-points, spin-polarised): 57 s on 4 vCPUs (Intel Xeon).", "r²SCAN+U+SOC single point with band energies, 2 runs (18 atoms, 32 k-points): 2.4 min (bands at 11 k-points) and 4.7 min (with a search for the band edges over many further k-points) on 16 vCPUs.", "Together these used 10 vCPU-hours."]}}